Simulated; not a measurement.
{"property": "binding of a point defect to a dislocation", "host": "SiC", "host_structure": "4H", "dislocation": "basal 90° Shockley partial", "burgers_vector": "1/3⟨1-100⟩, 1.78 Å long", "line": "⟨11-20⟩", "glide_plane": "(0001)", "core": "C core", "form": "glide set, with the single-period reconstruction, which in r²SCAN lies 0.08 eV/Å above the lowest form found", "defect": "F in place of C", "series": ["Substitutes for C, and its vacancy, at the basal 90° Shockley partial (C core; single period) in 4H-SiC, by defect", "F in place of C at the dislocations of 4H-SiC, by dislocation"], "definition": "The defect's energy in the perfect crystal less that at its best place found at the core, each over the same cell without it, so that a positive value means attraction. The defect is defined by the atoms added and removed, and may take any shape. The main value has the Fermi level at the middle of each method's own gap, and on each side the charge that HSE06 makes stable there, among those found. The cores' own bands keep their filling.", "cell": "A periodic cell of 896 atoms, 12.3 Å long along the line, has two straight dislocations of opposite sign, joined by a ribbon of single Shockley stacking fault. Each lies 19 Å from the nearest other, and the cell was strained to cancel its mean stress, except along the line. The two cores are chemically unlike. One dislocation takes the defect.", "method": "Plane-wave PAW DFT in our DFT code, at 0 K, with no vibrations or spin–orbit coupling. Every run has a cutoff of 330 eV (the middle of its fade, and below the program's default for many elements) and Gaussian smearing of 0.01 eV. r²SCAN relaxed the structures, at its own lattice. The values in HSE06 and a dielectric-dependent r²SCAN hybrid (15.1% exact exchange, which is 1/ε∞ in r²SCAN) are single points on those. Each supercell's energy follows our DFT code's search for lower electronic states, magnetic ones included. The reference is a perfect supercell of 896 atoms with the same length along the line. Forces are under 0.02 eV/Å, at the k-point (¼, ¼, ¼). Charged cells have Kumagai and Oba's correction, with r²SCAN's static permittivity (a mean of 10.0), and the two cells are aligned by the potential at the atoms farthest from the cores. A charge counts only where our own test finds its carriers bound to the defect, and not spread through the cell or along a core. A carrier that only a hybrid's own relaxation would trap is missed.", "search": "At the core the learned potential PET-MAD made 57 relaxations, from unlike sites and from random leaps. At each charge of the main search another learned potential relaxed 37 starts. DFT relaxed 16 structures: the lowest of those and some sites picked for their strain or bonding, and at other charges its own lowest and some with a bond opened. The perfect crystal was searched likewise, with 18 in DFT.", "known_errors": "This kind of calculation missed its small check against measurements. In Si, r²SCAN binds neutral O 44% and neutral B 90% more strongly than measured, and neutral Au 53% more weakly, though measurements average over sites. A weaker check of sites, mostly against images of nitride alloys, passed with 9 of 10: in eight cases in GaN, AlN and diamond (four from one experiment) r²SCAN puts the solute on the observed side of the core, as its size alone would, and in GaN it picks the dislocation that gathers more Al, but not the one that gathers more Mg. Binding energies in other hosts, and the charge levels, are unchecked. In 15 repeats, a cell with 1.8 times the atoms changed r²SCAN's binding by 0.025 eV (3%) on average, and by up to 0.08 eV (20%) for a charged dopant in GaAs. In 5, a longer line changed it by 0.016 eV (1%) on average. In 29 random cases, two searches from different seeds, one twice as wide and neither with exchanges of atoms, gave main values within 0.05 eV in 25. For a vacancy and an interstitial in SiC they differed by 0.6 and 0.7 eV (19 and 66%). In 6 cases the energy at some charge differed by over 0.1 eV, so the other charges and the levels are less sure. On 67 bindings in 14 semiconductors, r²SCAN in VASP differed by 0.024 eV (2%) on average, and at most by 0.18 eV (43%), for Cu in InP. That leaves out five in which VASP ended in another spin state, and those in which it gave no value. In 58 tests of r²SCAN, PBEsol and RPBE on small cells, these settings gave forces within 0.5% of those at 600 eV with the default cores.", "doubts": ["Some of these results are doubtful; see the notes after them."], "charge": {"at_the_core": 1, "in_the_perfect_crystal": 1}, "binding_energy_eV": {"r²SCAN": 3.8, "HSE06": 3.68, "dielectric-dependent r²SCAN hybrid": 3.88}, "agreement": "All find attraction. They span 0.20 eV, or 5% of their mean size.", "second_code": {"about": "r²SCAN single points on the same structures and k-points, in VASP at 520 eV with its own PAW files and from the same starting moments, with the charge +1 on both sides.", "binding_eV": {"VASP": 3.81, "our DFT code": 3.8}}, "by_charge": {"+3": {"r²SCAN at the core": "not calculated", "r²SCAN in the perfect crystal": "2 Si at 1.86–2.31 Å, 0.0 μB"}, "+2": {"r²SCAN at the core": "not calculated", "r²SCAN in the perfect crystal": "2 Si at 1.84–1.91 Å, 1.0 μB"}, "+1": {"r²SCAN at the core": "2 Si at 1.79–1.83 Å, 0.0 μB", "r²SCAN in the perfect crystal": "2 Si at 1.79 Å, 0.0 μB", "binding_eV": {"r²SCAN": 3.8, "HSE06": 3.68}}, "0": {"r²SCAN at the core": "1 Si at 1.62 Å, 1.0 μB", "r²SCAN in the perfect crystal": "1 Si at 1.64 Å, 1.0 μB", "binding_eV": {"r²SCAN": 4.34}}, "−1": {"r²SCAN at the core": "1 Si at 1.63 Å, 0.0 μB", "r²SCAN in the perfect crystal": "1 Si at 1.62 Å, 0.0 μB", "binding_eV": {"r²SCAN": 5.34, "HSE06": 5.31}}, "−3": {"r²SCAN at the core": "changes the other dislocation's bonds, probably by passing carriers to it", "r²SCAN in the perfect crystal": "not calculated"}}, "charge_levels": {"about": "Transitions between the charges that count, in eV above the perfect crystal's valence edge, so with no shallow, hydrogen-like ones. HSE06 has only the charges that r²SCAN makes stable in or near its gap, at the core or in the crystal. The core's are given only within the window in which the clean core stays neutral, as judged by the clean array's bands and by opening a bond to trap two carriers.", "r²SCAN": {"crystal's_gap": 2.61, "in_the_perfect_crystal": {"+3/+1": 0.74, "+1/0": 2.42, "0/−1": 2.6}, "window": [0.51, 2.07], "at_the_core": {"+1/−1": 1.74}, "binding_eV_with_the_Fermi_level_at_the_window's_ends": [3.35, 4.47]}, "HSE06": {"crystal's_gap": 3.14, "in_the_perfect_crystal": {"+3/+1": 1.12, "+1/0": 2.88, "0/−1": 3.02}, "window": [0.51, 2.61], "at_the_core": {"+1/−1": 2.14}, "binding_eV_with_the_Fermi_level_at_the_window's_ends": [2.47, 4.63]}}, "by_place": {"about": "r²SCAN's binding at each unlike place that it relaxed, with the charge +1 there and in the perfect crystal. It leaves out 2 where the defect didn't hold that charge or the other dislocation changed, which may be lower. The crystal has hexagonal and cubic sites, and the reference is the lower, so a place of the other sort includes their difference.", "columns": ["x from the core's middle (Å)", "y", "the clean site's volume (% over the crystal's)", "nearest atoms", "binding (eV)"], "rows": [[-1.4, -0.4, -6.0, "2 Si at 1.79–1.83 Å", 3.8], [1.3, -0.4, -7.6, "2 Si at 1.78–1.85 Å", 3.7], [-0.9, 2.9, 6.0, "2 Si at 1.72–1.94 Å", 1.41], [6.1, 9.6, 0.0, "2 Si at 1.77–1.82 Å", 0.13, "between the dislocations"]]}, "structures_in_r²SCAN": {"about": "Of the main states. Atoms are given in Å from the guest, with z along the line, and at the core y normal to (0001). The crystal's nearest neighbours are 1.89 Å apart. A Löwdin charge depends on its basis, and suits only a comparison of the two places.", "clean_core": {"period_ang": 3.08, "in_6.16_ang_of_line": {"rings_of_3_4_5_or_7_atoms": {"5": 2, "7": 6}, "atoms_without_their_four_usual_neighbours": {"C bonded to 1 C and 3 Si": 4}}, "shortest_and_longest_bonds_ang": {"Si–C": [1.82, 1.99], "C–C": [1.72, 1.72]}, "least_and_greatest_bond_angle_deg": [96, 134]}, "at_the_core": {"ang_from_the_core's_middle": 1.4, "side": "level with its middle", "clean_site's_Voronoi_volume_percent_over_the_crystal's": -6.0, "clean_site's_neighbours": {"C": 1, "Si": 3}, "electron's_potential_energy_at_the_clean_site_over_the_far_atoms'_eV": -0.67, "nearest_atoms": "2 Si at 1.79–1.83 Å", "ang_off_its_site": 0.84, "host_atoms_that_moved_over_0.3_bonds": 0, "Lowdin_charge_e": -0.39, "moment_added_to_the_cell_muB": 0.0, "charge_correction_eV": 0.07, "atoms": ["F 0.00 0.00 0.00", "Si -0.53 1.02 1.37", "Si 0.06 -1.82 -0.14", "Si 0.25 0.99 -2.11", "C 0.51 0.21 2.55", "C 2.11 0.34 -1.50", "C -2.26 0.42 1.30", "C 2.07 0.24 1.78", "C -2.01 0.41 -1.83", "C -0.80 -2.24 1.38", "C 1.78 -2.22 -0.05", "C -0.72 -2.16 -1.75", "Si 2.86 1.00 0.07", "C -0.10 2.84 1.29", "Si -2.98 1.07 -0.31", "Si -2.48 -1.49 1.34", "Si 0.12 -1.62 2.88", "Si -2.41 -1.45 -1.76", "Si 2.52 -1.53 -1.60", "C 0.04 2.86 -1.78", "Si 2.55 -1.59 1.54"]}, "in_the_perfect_crystal": {"nearest_atoms": "2 Si at 1.79 Å", "ang_off_its_site": 0.87, "host_atoms_that_moved_over_0.3_bonds": 0, "Lowdin_charge_e": -0.42, "moment_added_to_the_cell_muB": 0.0, "charge_correction_eV": 0.08, "atoms": ["F 0.00 0.00 0.00", "Si 0.31 -1.68 0.52", "Si -0.67 1.17 -1.17", "Si -0.40 1.26 2.19", "Si 2.12 1.26 0.76", "C -1.47 -2.06 0.57", "C 1.24 -2.06 -1.00", "C 0.34 0.51 -2.54", "C -2.37 0.51 -0.99", "Si -2.35 -1.39 -0.98", "Si 0.34 -1.39 -2.52", "C -2.21 0.54 2.08", "C 2.92 0.54 -0.87", "C 1.22 -1.96 2.10", "C -0.53 3.01 -0.93"]}}, "notes_on_the_results": {"doubts": ["With the guest replaced by C again, with or without one displaced atom put back on its site, the dislocation relaxed up to 0.37 eV below the clean cell in r²SCAN. In every method such a fall is taken off the binding of each state whose core has changed in that way, which for the main one is 0.35 eV in r²SCAN, 0.37 eV in HSE06 and 0.37 eV in the dielectric-dependent r²SCAN hybrid. A state that is only about halfway there is unsure by the whole fall, and a level includes any difference between its two charges' falls."]}, "run_times": ["r²SCAN relaxation of the host alone in the dipole's cell, with a search for lower electronic states, in our DFT code (896 atoms): 529 s on 32 vCPUs (AMD EPYC).", "a search of a defect's sites and shapes, with the learned potential PET-MAD, 2 runs (896 atoms): 295 to 306 s each on 16 vCPUs (Intel Xeon).", "r²SCAN relaxation of the defect in the dipole's cell, with a search for lower electronic states, in our DFT code, 16 runs (896 atoms): 34 to 246 s each on one H100.", "relaxations with a learned potential, and not DFT, 10 runs (896 atoms): 9 to 20 s each on one shared H100.", "r²SCAN relaxation of the host after the guest has left, in the dipole's cell, with a search for lower electronic states, in our DFT code, 7 runs (896 atoms): 37 to 44 s each on one H100.", "HSE06 single point of the defect in the dipole's cell, with a search for lower electronic states, in our DFT code, 2 runs (896 atoms): 61 to 65 s each on one H100.", "HSE06 single point of the host alone in the dipole's cell, with a search for lower electronic states, in our DFT code (896 atoms): 61 s on one H200.", "HSE06 single point of the host after the guest has left, in the dipole's cell, with a search for lower electronic states, in our DFT code, 2 runs (896 atoms): 61 s each on one H100.", "r²SCAN relaxation of carriers that the clean core traps, in the dipole's cell, with a search for lower electronic states, in our DFT code, 2 runs (896 atoms): 3,020 to 3,118 s each on 32 vCPUs (AMD EPYC).", "dielectric-dependent r²SCAN hybrid single point of the defect in the dipole's cell, with a search for lower electronic states, in our DFT code (896 atoms): 86 s on one H100.", "dielectric-dependent r²SCAN hybrid single point of the host alone in the dipole's cell, with a search for lower electronic states, in our DFT code (896 atoms): 83 s on one H100.", "dielectric-dependent r²SCAN hybrid single point of the host after the guest has left, in the dipole's cell, with a search for lower electronic states, in our DFT code (896 atoms): 90 s on one H100.", "r²SCAN relaxation of the host alone in the perfect supercell, with a search for lower electronic states, in our DFT code (896 atoms): 455 s on 32 vCPUs (AMD EPYC).", "r²SCAN relaxation of the defect in the perfect supercell, with a search for lower electronic states, in our DFT code, 12 runs (896 atoms): 639 to 5,727 s each on 32 vCPUs (AMD EPYC, Intel Xeon).", "r²SCAN relaxation of the defect in the perfect supercell, with a search for lower electronic states, in our DFT code, 6 runs (896 atoms): 36 to 70 s each on one H100.", "HSE06 single point of the defect in the perfect supercell, with a search for lower electronic states, in our DFT code, 4 runs (896 atoms): 61 to 63 s each on one H100.", "HSE06 single point of the host alone in the perfect supercell, with a search for lower electronic states, in our DFT code (896 atoms): 61 s on one H200.", "dielectric-dependent r²SCAN hybrid single point of the defect in the perfect supercell, with a search for lower electronic states, in our DFT code (896 atoms): 89 s on one H100.", "dielectric-dependent r²SCAN hybrid single point of the host alone in the perfect supercell, with a search for lower electronic states, in our DFT code (896 atoms): 88 s on one H100."]}